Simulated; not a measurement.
{"formula": "Y3Rh9Sn3B2", "space_group": "P-62m", "property": "Mössbauer parameters", "of": {"nucleus": "119Sn"}, "method": {"name": "r²SCAN", "program": "dft", "known_error": "In our tests its isomer shifts missed 27 measured ones by 0.12 mm/s on average, and its splittings were typically a quarter off, and too large for tin(II)."}, "notes": ["The parameters are for atoms at rest. Velocities are for the γ ray of 23.87 keV. The splitting has the sign of eQVzz, for the excited level's tabulated quadrupole moment Q of −132 mb (Stone, IAEA, INDC(NDS)-0833, 2021).", "The isomer shift is against CaSnO₃ or SnO₂, from the density at the nucleus by a straight line that is fitted to the measured shifts of 27 sites. How well it ranks similar crystals hasn't been tested.", "Spin–orbit coupling is left out, which can move the gradients at and beside Sn. In our tests it moved some heavy elements' by next to nothing, and Bi's in Bi₂Se₃ by over half."], "values": {"sites": {"Sn": {"isomer_shift_mm_per_s": 1.37, "quadrupole_splitting_mm_per_s": -0.73, "Vzz_1e21_V_per_m2": 8.43, "asymmetry": 0.49, "Vzz_axis": "along c"}}}, "structure": {"cell": {"a": 9.714, "c": 3.298}, "sites": [["Y", "3f", 0.4081, 0, 0], ["Rh", "3g", 0.1662, 0, 0.5], ["Rh", "6k", 0.1946, 0.7026, 0.5], ["Sn", "3f", 0.7541, 0, 0], ["B", "2c", "1/3", "2/3", 0]], "relaxed_in": "r²SCAN", "starting_structure": "a guess, made by putting other elements into another crystal's structure, and relaxing or resizing it with learned potentials"}, "ground_state": {"method": "r²SCAN", "program": "dft", "energy_above_hull_meV_per_atom": 0, "magnetic_order": "none"}, "notes_on_the_results": {"notes": ["By Löwdin's projections, Sn's valence shell holds 1.25 s and 2.79 p electrons, of which the p orbital along the axis of Vzz holds 0.84 electrons, and the two across it 0.98 each on average. These counts move charge from anions to cations, so they compare only between sites with like neighbours, and to about 0.03 electron. In our tests an imbalance of under 0.2 electron followed the gradient poorly. In a few test crystals an s electron was worth about +3.6 mm/s of shift, and a p electron −0.4."]}, "run_times": {"this_property": ["r²SCAN single point with electric field gradients (17 atoms, 931 k-points): 25 s on 16 vCPUs (AMD EPYC).", "r²SCAN single point with electric field gradients (17 atoms, 375 k-points): 49 s on 4 vCPUs (AMD EPYC).", "r²SCAN single point (17 atoms, 375 k-points): 76 s on 4 vCPUs (AMD EPYC).", "Together these used 15 vCPU-minutes."]}}